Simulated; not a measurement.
{"formula": "Eu2Be2GeO7", "space_group": "P-42_1m", "property": "orbital make-up of the electronic states", "method": {"name": "r²SCAN, with Löwdin's projections of the states", "program": "our DFT code", "known_error": "In our tests on 61 crystals, our DFT code and VASP agreed within 0.05 eV on a centre and 1 point on a share nine times in ten, but another choice of orbitals often changes a share by 10 to 60% of itself, and typically moves a centre by 0.1 eV, or by 0.3 for an early metal's d and 0.7 for a metal's p."}, "notes": ["Our DFT code projects the states on free atoms' orbitals, made orthogonal by Löwdin's method, and our own script averages over energy, so counts and shares are approximate.", "A shell's centre is the mean energy of the middle 80% of its filled states, over all its element's atoms, and its marks are the means around their 10% and 90% points. Its count includes its share of the bonds, so a formally empty shell has one too.", "What a shell has below the lowest energy that is counted, as in the 2s bands of N, O and F, is left out, so its count can be short.", "Energies are from the valence-band top, and states are counted down to −12 eV, or −17 for Ge 4s. A shell may have gaps between its marks, so its centre is a mean and needn't be a level. Weight in a distant band can pull a mark far out, and the centre too.", "The shares of the highest filled and the lowest empty state are means over any states that are degenerate with them. Those within 0.3 eV can differ, since a flatter band nearby can outweigh that state.", "The rest of the states lies in shells that aren't named, such as most elements' outer s, or in no orbital, as between the atoms. Most metals' empty p shells aren't projected on, so their neighbours' counts and shares take in part of that weight.", "The d shell of Eu is wide enough to take in part of the neighbours' states, so its weight in the filled states can be too high.", "These states are calculated without spin–orbit coupling, which would split Eu 4f.", "The remaining notes are on the crystal's structure and ground state.", "r²SCAN puts Eu's filled 4f levels too high, which narrows the gap of a compound of divalent Eu or closes it, and its volume can be 5% too small. It also binds trivalent Eu too weakly, by about 0.6 eV for each Eu atom beyond its usual error, in our test against measurement.", "Beside the open 4f shell of trivalent Ce, Eu or Yb, the gap in r²SCAN usually opens at the 4f levels, and was 4 to 8 times too narrow in our tests on five oxides.", "r²SCAN can choose the wrong magnetic order, or give one to a crystal that really has none."], "caution": "The crystal's structure or ground state is in some doubt; see the notes after the results.", "values": {"filled_shells": {"Eu 5d": {"electrons_per_atom": 1.1, "centre_eV": -2.52, "lower_mark_eV": -4.9, "upper_mark_eV": -0.8}, "Eu 4f": {"electrons_per_atom": 6.2, "centre_eV": -0.76, "lower_mark_eV": -1.6, "upper_mark_eV": -0.1}, "Ge 4s": {"electrons_per_atom": 0.5, "centre_eV": -7.36, "lower_mark_eV": -7.7, "upper_mark_eV": -5.5}, "Ge 4p": {"electrons_per_atom": 1.0, "centre_eV": -4.49, "lower_mark_eV": -5.5, "upper_mark_eV": -2.7}, "O 2p": {"electrons_per_atom": 4.9, "centre_eV": -2.34, "lower_mark_eV": -4.9, "upper_mark_eV": -0.6}}, "shares_within_0.3_eV_of_the_valence_band_top_percent": {"Eu 4f": 66, "O 2p": 31, "Eu 5d": 1, "the rest": 2}, "shares_within_0.3_eV_of_the_conduction_band_bottom_percent": {"Eu 4f": 85, "O 2p": 12, "Eu 5d": 1, "the rest": 1}, "shares_of_the_highest_filled_state_percent": {"Eu 4f": 58, "O 2p": 38, "Eu 5d": 2, "the rest": 2}, "shares_of_the_lowest_empty_state_percent": {"Eu 4f": 90, "O 2p": 8, "Eu 5d": 1, "the rest": 1}}, "structure": {"cell": {"a": 7.495, "c": 4.851}, "sites": [["Eu", "4e", 0.1599, 0.6599, 0.4999], ["Be", "4e", 0.3651, 0.8651, 0.0446], ["Ge", "2a", 0, 0, 0], ["O", "2c", 0, 0.5, 0.8225], ["O", "4e", 0.3578, 0.8578, 0.7187], ["O", "8f", 0.0785, 0.173, 0.7918]], "relaxed_in": "r²SCAN", "starting_structure": "a guess, made by putting other elements into another crystal's structure, and relaxing or resizing it with learned potentials"}, "ground_state": {"method": "r²SCAN", "program": "our DFT code", "energy_above_hull_meV_per_atom": 0, "magnetic_order": "antiferromagnetic", "kind_of_order_is_decided_in_this_method": false}, "notes_on_the_results": {"notes": ["The remaining notes are on the crystal's structure and ground state.", "Its Eu has a moment of about 6 μB, which marks it as trivalent, or nearly so. The real trivalent ion has no moment in its ground state, since its orbital moment, which is left out here, cancels its spin. r²SCAN also puts its one empty majority-spin 4f level at or just above the Fermi level, which closes any real gap or makes it far too narrow.", "The magnetic order is undecided, since the lowest states are too close to rank with confidence.", "The gap depends on the order: in r²SCAN and on the same k-points, another state, with a net moment of 6.0 μB per formula unit, has a gap that is 0.06 eV narrower.", "In its magnetic order, a distortion shifts atoms by up to 0.01 Å, which is averaged out in the structure that is given."]}, "run_times": {"this_property": ["Our DFT code, r²SCAN single point with density of states (24 atoms, 96 k-points, 768-point k-mesh for the density of states, spin-polarised): 20 min on 16 vCPUs (Intel Xeon)."]}}